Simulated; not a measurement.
{"formula": "SiTe2", "space_group": "P2_1/c", "property": "dielectric response", "method": {"name": "r²SCAN perturbation theory for the field, and r²SCAN+rVV10 finite displacements for the vibrations, at 0 K", "program": "dft", "known_error": "In our tests against measurements, in r²SCAN, electronic permittivities of main-group and closed-shell compounds were typically 4% too high (65 crystals), and static ones under 20 were 4% off (85, mostly measured at room temperature)."}, "notes": ["In our tests on crystals that have gaps under 1.5 eV and no Pb or Bi, the electronic permittivity was up to 40% off.", "The indices and the reflectance, at normal incidence, hold well below the gap and above the vibrations, and the polarisability is by Clausius and Mossotti's relation. A single permittivity is a mean over directions, and the single index and the reflectance follow from the mean electronic permittivity. The principal indices are listed lowest first, and the birefringence is their spread.", "Tensors have x along a and y in the plane of a and b, and a Born tensor is that of the atom at its site's listed position, with a row for each direction of the field. An element's sites are numbered in the structure's order.", "The listed frequencies are harmonic, at Γ and transverse, with each degenerate set given once. Stability away from Γ wasn't calculated.", "The values leave out spin–orbit coupling.", "The remaining notes are on the crystal's structure and ground state.", "Without spin–orbit coupling, a narrow gap in r²SCAN+rVV10 of a compound of Sb, Te, Hg or Tl can be too wide as well as too narrow.", "With spin–orbit coupling a gap in r²SCAN+rVV10 is usually too narrow, so it needn't be nearer the real one than the gap without."], "caution": "Some of these results are doubtful; see the notes after them.", "structure": {"cell": {"a": 6.697, "b": 9.222, "c": 6.615, "beta": 98.33}, "sites": [["Si", "4e", 0.1218, 0.1346, 0.1179], ["Te", "4e", 0.2521, 0.6063, 0.5048], ["Te", "4e", 0.2538, 0.132, 0.4941]], "relaxed_in": "r²SCAN+rVV10", "starting_structure": "a guess, made by putting other elements into another crystal's structure, and relaxing or resizing it with learned potentials"}, "values": {"static_permittivity": 8.93, "electronic_permittivity": 7.77, "ionic_permittivity": 1.16, "refractive_index": 2.79, "principal_refractive_indices": [2.641, 2.815, 2.901], "birefringence": 0.26, "reflectance_below_the_gap": 0.223, "electronic_polarisability_Å3_per_formula_unit": 16.7, "static_permittivity_tensor": [[7.31, 0, 0.26], [0, 9.69, 0], [0.26, 0, 9.79]], "electronic_permittivity_tensor": [[7.01, 0, 0.22], [0, 7.92, 0], [0.22, 0, 8.38]], "born_charges_e": [{"site": "Si", "mean": 2.08, "tensor": [[1.24, 0.47, 0.33], [0.91, 2.6, 0.91], [0.26, -0.57, 2.4]]}, {"site": "Te1", "mean": -0.95, "tensor": [[-0.73, 0.27, -0.26], [0.51, -1.28, 0.24], [-0.31, -0.13, -0.83]]}, {"site": "Te2", "mean": -1.14, "tensor": [[-0.52, 0.27, -0.07], [0.15, -1.32, -0.46], [0.05, -0.44, -1.57]]}], "infrared_active_frequencies_cm-1": [46, 46, 54, 66, 76, 93, 114, 136, 145, 317, 331, 350, 363, 382, 392], "permittivity_that_each_adds": [0.01, 0.05, 0.0, 0.1, 0.01, 0.07, 0.0, 0.0, 0.01, 0.29, 0.36, 0.07, 0.01, 0.04, 0.14], "other_optical_frequencies_cm-1": [42, 47, 56, 63, 65, 76, 89, 98, 101, 119, 154, 157, 296, 308, 330, 373, 387, 398], "highest_polar_longitudinal_frequency_cm-1": 402}, "ground_state": {"method": "r²SCAN+rVV10", "program": "dft", "energy_above_hull_meV_per_atom": 7, "magnetic_order": "none"}, "notes_on_the_results": {"notes": ["Light that passes straight through the layers has indices of 2.815 and 2.874, which differ by 0.059. The least direct gap is only 1.40 eV in r²SCAN, whose gaps are usually too narrow, so the electronic permittivity and the figures that follow from it may be too large. In our tests r²SCAN's ε∞ was 7% above measurement in GaAs, but 29% in Cu₂O, whose band edge has d states.", "For a field straight across the layers the static permittivity is 7.43. Of the 1.16 that the ions add to the mean permittivity, 0.36 comes from the vibration at 331 cm⁻¹ (kinetic energy 89% Si and 11% Te), 0.29 from that at 317 cm⁻¹ (84% Si and 16% Te) and 0.14 from that at 392 cm⁻¹ (88% Si and 12% Te). The lowest vibration that adds 0.1 or more is at 66 cm⁻¹ (98% Te), and adds 0.10. The polar vibrations' mean frequency, weighted by what each adds and taken over inverse squares, is 133 cm⁻¹. That leaves out those under 46 cm⁻¹, which together add only 0.01.", "The lowest optical vibration's kinetic energy is 93% Te, and the highest one's 91% Si.", "The structure's symmetry forbids piezoelectricity.", "The remaining notes are on the crystal's structure and ground state.", "The crystal lies 7 meV per atom above another structure of this formula, one built by analogy with a form of SiS₂, in space group P2_1/c too, whose strongest bonds, judged by their lengths, form a three-dimensional network."]}, "run_times": {"this_property": ["r²SCAN+rVV10 finite-difference Γ-point phonons with their ground state (12 atoms, 60 k-points): 2.3 min on 16 vCPUs (AMD EPYC).", "r²SCAN DFPT permittivity and Born charges with their ground state (12 atoms, 60 k-points, further k-points of its own for the field's response): 96 s on 16 vCPUs (AMD EPYC).", "Together these used 62 vCPU-minutes."]}}